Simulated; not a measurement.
{"formula": "InAs", "space_group": "F-43m", "property": "the elastic constants, and the bulk, shear and Young's moduli", "method": {"name": "small strains, starting from the crystal as relaxed in BLYP", "program": "our DFT code", "run_in": "BLYP", "as_run": ["Our DFT code strained the relaxed crystal, in BLYP."], "in_general": "The cell is strained slightly along each independent direction, its atoms are relaxed, and the elastic constants are read from the stresses, in the ground state's own method and magnetic order. The moduli are Hill's means for a dense polycrystal at 0 K. They say how a perfect crystal gives at first, and nothing of when it yields or breaks. Our DFT code, VASP or ABINIT gives the forces and stresses, and our own scripts fit the constants to them. Outside our DFT code they also relax the atoms, and they correct VASP's stress for its cutoff."}, "notes": ["Our DFT code strained the relaxed crystal, in BLYP."], "structure": {"cell": {"a": 6.315}, "sites": [["In", "4a", 0, 0, 0], ["As", "4c", 0.25, 0.25, 0.25]], "relaxed_in": "BLYP", "starting_structure": "a measured one from the Crystallography Open Database"}, "values": {"bulk_modulus_in_GPa": 39, "shear_modulus_in_GPa": 24, "Young's_modulus_in_GPa": 60}, "notes_on_the_results": {"notes": ["Elastic constants in GPa (atoms relaxed under strains of about 2%): C₁₁ = 61.0, C₁₂ = 28.7, C₄₄ = 31.0.", "A polycrystal, by Hill's mean: bulk modulus 39.5 GPa, shear modulus 23.8 GPa, Young's modulus 59.5 GPa, Poisson's ratio 0.25."]}, "run_times": {"this_calculation": ["Our DFT code, BLYP relaxation in a fixed cell for the elastic constants, 2 runs (2 atoms, 18×18×18 k-mesh, 3 steps): 15 to 20 s each on 16 vCPUs (Intel Xeon)."]}}